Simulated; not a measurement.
{"formula": "BaPdScSe3", "space_group": "Pnma", "property": "electric field gradients and quadrupole couplings", "method": {"name": "r²SCAN+rVV10", "program": "dft", "known_error": "In our tests on 74 crystals, 83 quadrupole couplings of various elements lay typically 10% from the measured ones, and within 25% four times in five, though small ones can be far off."}, "notes": ["The gradients are for atoms at rest. Vzz is the tensor's principal value of largest size. A coupling is the size of eQVzz/h, for the isotope's tabulated quadrupole moment Q (Stone, IAEA, INDC(NDS)-0833, 2021). A site's number counts its element's sites in the structure's order."], "caution": "Some of these results are doubtful; see the notes after them.", "values": {"sites": {"Ba": {"Vzz_1e21_V_per_m2": -4.33, "asymmetry": 0.39, "isotope": "137Ba", "quadrupole_coupling_size_MHz": 24.7, "highest_NQR_line_MHz": 12.6}, "Pd": {"Vzz_1e21_V_per_m2": null}, "Sc": {"Vzz_1e21_V_per_m2": -1.35, "asymmetry": 0.72, "Vzz_axis": "towards a neighbouring Se", "isotope": "45Sc", "quadrupole_coupling_size_MHz": 7.16, "highest_NQR_line_MHz": 1.45}, "Se1": {"Vzz_1e21_V_per_m2": -2.91, "asymmetry": 0.8}, "Se2": {"Vzz_1e21_V_per_m2": 7.8, "asymmetry": 0.54}, "Se3": {"Vzz_1e21_V_per_m2": -20.6, "asymmetry": 0.04}}}, "structure": {"cell": {"a": 13.903, "b": 4.09, "c": 10.47}, "sites": [["Ba", "4c", 0.2307, 0.25, 0.0468], ["Pd", "4c", 0.5018, 0.25, 0.5875], ["Sc", "4c", 0.0228, 0.25, 0.3352], ["Se", "4c", 0.0931, 0.25, 0.5741], ["Se", "4c", 0.3565, 0.25, 0.7652], ["Se", "4c", 0.404, 0.25, 0.3695]], "relaxed_in": "r²SCAN+rVV10", "starting_structure": "a calculated one from the Open Quantum Materials Database"}, "ground_state": {"method": "r²SCAN+rVV10", "program": "dft", "energy_above_hull_meV_per_atom": 51, "magnetic_order": "none"}, "notes_on_the_results": {"notes": ["In 10²¹ V/m², Vzz comes out as +9.12 (asymmetry 0.85) at Pd. That isn't given as a value, since it's what is left of large parts that cancel, on which our codes have disagreed.", "At Ba, Se1, Se2 and Se3, a coarser mesh of k-points may change the gradient by up to a quarter, or by 0.04 × 10²¹ V/m² where it is small.", "Where the asymmetry is near 1, Vzz's sign and axis say little."]}, "run_times": {"this_property": ["r²SCAN+rVV10 single point with electric field gradients, 2 runs (24 atoms): 38 s (144 k-points) and 62 s (360 k-points) on 16 vCPUs (AMD EPYC)."]}}